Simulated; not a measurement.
{"formula": "NiCu3", "space_group": "R-3m", "property": "plasma frequency and Fermi velocity", "method": {"name": "r²SCAN", "program": "The DFT code and BoltzTraP2 26.3.1", "known_error": "In our tests on 28 metals, its plasma frequencies missed the measured ones by 13% in the median and were mostly too high, most of all in the magnets Fe and FeSn, at 1.7 and 2.6 times the measured."}, "notes": ["BoltzTraP2 interpolated the bands from 515 irreducible k-points. The sums over the Fermi surface are at 300 K, without spin–orbit coupling. The plasma frequency is Drude's, unscreened. All electrons are taken to have one mean free path λ, which isn't calculated. Correlations that make electrons heavier are left out.", "These are the figures of the magnetic order that is given, and can change much with that order."], "caution": "The crystal's structure or ground state is in some doubt; see the notes after the results.", "structure": {"cell": {"a": 2.503, "c": 24.64}, "sites": [["Ni", "3a", 0, 0, 0], ["Cu", "3b", 0, 0, 0.5], ["Cu", "6c", 0, 0, 0.251]], "relaxed_in": "r²SCAN", "starting_structure": "a calculated one from the Alexandria database"}, "values": {"plasma_frequency_eV": 6.98, "rms_fermi_velocity_1e5_m_per_s": 6.97, "resistivity_times_mean_free_path_1e-16_ohm_m2": 7.45, "lowest_plasma_frequency_eV": 6.5, "highest_plasma_frequency_eV": 7.2, "resistivity_times_mean_free_path_along_best_axis_1e-16_ohm_m2": 6.78, "resistivity_times_mean_free_path_along_worst_axis_1e-16_ohm_m2": 9.27, "spin_polarisation_of_current_percent": 20}, "ground_state": {"method": "r²SCAN", "program": "dft", "energy_above_hull_meV_per_atom": 16, "magnetic_order": "ferromagnetic", "kind_of_order_is_decided_in_this_method": false}, "notes_on_the_results": {"notes": ["The plasma frequency is 7.20 eV in the ab plane and 6.50 along c, with a root mean square of 6.98.", "The resistivity times λ is 6.78 × 10⁻¹⁶ Ω m² in the ab plane and 9.27 along c, with a harmonic mean of 7.45.", "The mean plasma frequency is 5.41 eV for the majority spin and 4.40 eV for the minority spin, which add in squares. In these sums the two spins have 0.17 and 0.26 states per eV and atom, with root-mean-square velocities of 8.55 and 5.67 × 10⁵ m/s. With one relaxation time, the current's spin polarisation is 20%, in favour of the majority spin.", "The remaining notes are on the crystal's structure and ground state.", "The magnetic order is undecided, since the lowest states are too close to rank with confidence. DFT often gives a metal weak moments that the real one lacks, so this one's may not be real."]}, "run_times": {"this_property": ["r²SCAN single point with band energies, 3 runs (4 atoms, 5,400 k-points, spin-polarised): from 11 s (bands at 320 k-points) to 17 s (bands at 515 k-points) on 16 vCPUs, summing to 41 s.", "BoltzTraP2, band interpolation and Boltzmann transport, 2 runs (4 atoms, 10 bands): 21 s (170 irreducible k-points) and 23 s (515 irreducible k-points) on 4 vCPUs (AMD EPYC).", "Together these used 14 vCPU-minutes."]}}